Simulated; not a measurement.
{"property": "formation energy and charge levels of a defect in a 2D semiconductor or insulator", "host": "monolayer MoSe₂ (2H)", "formula": "MoSe2", "defect": "Nb on a site of Se", "symbol": "Nb_Se", "series": ["Atoms on a site of Se, in monolayer MoSe₂, with what is put in changing", "Monolayers with Nb on the site of an anion, with the host changing"], "method": "Plane-wave PAW DFT in our DFT code, on a free-standing monolayer that repeats only in its plane, with no symmetry and no vibrations. r²SCAN+rVV10 made 83 rough relaxations in a cell of 48 sites at one k-point, from different sites, remade bonds, random moves and net spins, and from the lowest neutral shapes among 120 relaxations in the learned potential PET-MAD and in another. r²SCAN+rVV10 relaxed the lowest few at each charge in the main cell of 108 sites at Γ, and HSE06, which has no dispersion here, relaxed the lowest few of those, and each charge's shape at the next. r²SCAN+rVV10 also tried HSE06's lowest. rev-vdW-DF2 relaxed only r²SCAN+rVV10's lowest, or failing that HSE06's. Each of these three functionals has its own lattice, which is held. Forces were brought under 0.025 eV/Å. The charges from −2 to +2 were tried. The screened hybrid is a single point on HSE06's structure. It is r²SCAN with a share of exact exchange that follows the sheet's calculated screening, from 6% at short range to 100% at long range. Spin–orbit coupling is only in the values that name it, which are single points with any moment along the normal. Each listed charge's lowest state in the main cell was tested by our DFT code's search for lower electronic states. A charged cell is corrected to a lone defect by our own form of the dielectric-slab correction (after Komsa and others, Phys. Rev. X 4, 031044), with r²SCAN+rVV10's static polarisabilities and the far atoms' potentials.", "lab_check_and_known_error": "This kind missed its lab check for levels, sites and ionisation energies, and passed it for the type of doping. The levels were measured by tunnelling in Mo and W dichalcogenides on substrates, while these sheets are free, and are themselves uncertain by 0.1 to 0.35 eV. With spin–orbit shifts added, HSE06's one-electron levels missed 21 measured depths by 0.30 eV on average (14% of the gap, against a mark of 10%), mostly by being shallower, and ordered 87% of clearly different pairs rightly. Its charge transition levels missed 12 by 0.29 eV (15%), the screened hybrid's by 0.27 (14%), and both ordered only 55% rightly. HSE06 had the measured type of doping in 24 of 26 cases, and the site, shape or spin in 10 of 14, some of them measured on thicker crystals, and two hosts' ionisation energies missed by 3% on average. Before doubtful measurements were set aside those were 25 of 29, 10 of 15 and, for three hosts, 6%. No formation energy was checked against a measurement. In r²SCAN+rVV10, and mostly in Mo and W dichalcogenides, a cell about twice as large moved formation energies and levels by 0.02 eV on average (under 1% of the mean energy or gap), though a shallow carrier's can move by 0.2. In that functional VASP repeated 49 formation energies to 0.02 eV on average (0.7% of their mean size), and 99 levels to under 0.01 eV (0.3% of the gap). In 59 cases from across this kind, a search with three times the starts found an HSE06 state that was over 0.1 eV lower (4% of a typical gap) at 10 of 195 charges, by up to 0.85 eV, though at none in a Mo or W dichalcogenide.", "definitions": "A defect counts as named while its guests stay near their sites and no other atom leaves its own by most of a bond. Other defects of the same atoms, such as swaps, weren't searched in full. Charge transition levels are thermodynamic, between the lowest shapes and spins found at each charge, and include the weakly screened energy of charging a sheet in vacuum. Of the band gaps, only the screened hybrid's and G₀W₀'s have that energy too, so a level just beyond another method's edge (a negative depth) can be inside a free sheet's gap. The screened hybrid's depths can be a few tenths of an eV too large, as its gap is mostly wider than G₀W₀'s and lacks spin–orbit coupling. A substrate or a dielectric would narrow the gap, and make donors and acceptors shallower. A carrier spreads over the cell if its mean weight on the outer half of the atoms is over 60% of that on all. A charge that is only such a carrier isn't counted, and a method that doesn't hold a charge has no value for its levels. A defect that is positive at mid-gap acts as a donor, and one that is negative as an acceptor, while a neutral one may still be a deep trap. There two charges are given where a level lies within 0.1 eV, and a neutral defect's spread carrier counts as given up. The screening length is 2π times the in-plane polarisability. One-electron levels are Kohn–Sham eigenvalues above that method's valence band, aligned by the far atoms with no charge correction. They're among the ten bands on either side of the last filled one, less those that spread over the cell. Without spin or spin–orbit coupling each holds two electrons. HSE06's solid reservoirs have r²SCAN+rVV10's cells, which are scaled to its own minimum unless they hold layers, chains or molecules. In a limit that is rich in one of the host's elements, the monolayer sets the other's, and no further compound is considered. A method in which the monolayer is unstable against its elements has no such limits. Heights count from the bent sheet, and nearest atoms are in Å from the defect's middle, with z along the normal. Moments are Hirshfeld's. A small v is a vacancy.", "notes": ["Nb_Se(-1) ended with another shape in rev-vdW-DF2 than it started with.", "At the charge +2, r²SCAN+rVV10 didn't hold a further hole at the defect.", "In HSE06 the level to the charge -2 lies well inside the conduction band, and isn't listed.", "In HSE06 the charge -1 is stable over less than 0.15 eV, which is within the method's error."], "host_values": {"lattice_constants_Å": {"HSE06": [3.281], "r²SCAN+rVV10": [3.304], "rev-vdW-DF2": [3.304]}, "bonds_in_HSE06_Å": {"Mo–Se": [2.51]}, "band_gap_eV": {"HSE06": 1.98, "screened hybrid": 2.44, "r²SCAN+rVV10": 1.57, "rev-vdW-DF2": 1.49, "r²SCAN+rVV10 with spin–orbit coupling": 1.46, "G₀W₀ from r²SCAN, on HSE06's structure": 2.18}, "valence_band_from_the_vacuum_eV": {"HSE06": -5.72, "screened hybrid": -5.99, "r²SCAN+rVV10": -5.58, "rev-vdW-DF2": -5.53, "r²SCAN+rVV10 with spin–orbit coupling": -5.48}, "static_screening_length_in_r²SCAN+rVV10_Å": 49.5, "carriers_trapped_by_the_perfect_sheet": {"about": "In the same cells and methods, the sheet with no defect was searched for a pair of holes or of electrons that traps itself, from joined atoms and broken bonds, and in HSE06 for a single carrier, from a few distortions. A positive depth means that they are lower trapped than in the band, and a negative one that the state is metastable. No barrier to trapping was calculated, and none of this was checked against a measurement.", "states": [{"carriers": "an electron", "structure_in_HSE06": "No bond is made or broken. The largest moment is 0.53 μB, on Mo.", "transition": "(0/-1)", "below_the_conduction_band_eV": {"HSE06": -0.29, "screened hybrid": -0.07}}]}, "formation_energy_eV_per_formula_unit": {"HSE06": -2.31, "r²SCAN+rVV10": -2.05, "rev-vdW-DF2": -1.85}}, "formation_energy_when_neutral_eV": {"from bcc Nb and solid Se (P3_121)": {"HSE06": 3.91, "r²SCAN+rVV10": 4.06, "rev-vdW-DF2": 4.05}, "on the two limits": "They are lower bounds, since a guest's own compounds with the host's elements may form first, which can raise them by several eV.", "Mo-rich, with Nb from bcc Nb": {"HSE06": 2.75, "r²SCAN+rVV10": 3.04, "rev-vdW-DF2": 3.13}, "Se-rich, with Nb from bcc Nb": {"HSE06": 3.91, "r²SCAN+rVV10": 4.06, "rev-vdW-DF2": 4.05}}, "charge_with_the_Fermi_level_at_mid_gap": {"HSE06": "0", "screened hybrid": "+1 or 0", "r²SCAN+rVV10": "+1 or 0", "rev-vdW-DF2": "+1 or 0"}, "charges_stable_within_the_gap": {"HSE06": [1, 0, -1], "screened hybrid": [1, 0, -1]}, "charge_transition_levels": [{"transition": "(+1/0)", "from_the_vacuum_eV": {"HSE06": -4.85, "screened hybrid": -4.85, "r²SCAN+rVV10": -4.86, "rev-vdW-DF2": -4.8, "r²SCAN+rVV10 with spin–orbit coupling": -4.86}, "above_the_valence_band_eV": {"HSE06": 0.87, "screened hybrid": 1.13, "r²SCAN+rVV10": 0.72, "rev-vdW-DF2": 0.73, "r²SCAN+rVV10 with spin–orbit coupling": 0.62}, "below_the_conduction_band_eV": {"HSE06": 1.1, "screened hybrid": 1.3, "r²SCAN+rVV10": 0.85, "rev-vdW-DF2": 0.76, "r²SCAN+rVV10 with spin–orbit coupling": 0.84}}, {"transition": "(0/-1)", "from_the_vacuum_eV": {"HSE06": -3.83, "screened hybrid": -3.71, "r²SCAN+rVV10": -3.91, "rev-vdW-DF2": -4.01, "r²SCAN+rVV10 with spin–orbit coupling": -3.91}, "above_the_valence_band_eV": {"HSE06": 1.89, "screened hybrid": 2.27, "r²SCAN+rVV10": 1.67, "rev-vdW-DF2": 1.52, "r²SCAN+rVV10 with spin–orbit coupling": 1.57}, "below_the_conduction_band_eV": {"HSE06": 0.08, "screened hybrid": 0.16, "r²SCAN+rVV10": -0.1, "rev-vdW-DF2": -0.03, "r²SCAN+rVV10 with spin–orbit coupling": -0.11}}], "agreement_of_the_methods": "HSE06, r²SCAN+rVV10 and rev-vdW-DF2 agree on the sign of the formation energy from the elements, and span 0.15 eV, or 4% of the largest. HSE06, screened hybrid, r²SCAN+rVV10 and rev-vdW-DF2 agree on its charge at mid-gap, though a level lies close to there. From the vacuum, the 4 functionals' (+1/0) levels span 0.06 eV, or 3% of HSE06's gap. From the vacuum, the 4 functionals' (0/-1) levels span 0.30 eV, or 15% of HSE06's gap.", "states": [{"charge": 1, "method": "HSE06", "net_spin_μB": 0, "structure": "One Nb lies 0.09 Å outwards and 0.33 Å sideways from a site of Se, with 3 Mo at 2.54 (×2) and 2.73 Å and 4 Se at 2.87 (×2) and 3.17 (×2) Å.", "Bader_charges_e": ["Nb +0.95"], "one_electron_levels_in_the_gap_eV": {"HSE06": ["1.61: empty, 39% on Mo, 34% on Nb, 27% on Se", "1.67: empty, 41% on Nb, 36% on Mo, 23% on Se"], "r²SCAN+rVV10 with spin–orbit coupling": ["1.06 (×2): empty", "1.09 (×2): empty", "1.44 (×2): empty"]}, "charge_correction_eV": 0.77, "nearest_atoms": ["Nb 0.00 0.00 1.61", "Mo 1.80 1.04 -0.15", "Mo 0.27 -1.68 -0.26", "Mo -1.32 1.08 -0.26", "Se -1.30 -2.55 1.57", "Se -2.86 0.15 1.57", "Se 3.44 0.14 1.57", "Se 1.84 2.91 1.57", "Se 1.87 -2.56 1.52", "Se -1.28 2.90 1.52", "Se 0.28 0.17 -1.96", "Mo -2.99 -1.72 -0.10"], "next_states_found": [{"higher_by_eV": {"HSE06": 0.0}, "net_spin_μB": 0, "structure": "One Nb lies 0.09 Å outwards from a site of Se, with 3 Mo at 2.57 (×2) and 2.59 Å and 6 Se at 3.12 (×2), 3.14, 3.16 and 3.19 (×2) Å."}]}, {"charge": 0, "method": "HSE06", "net_spin_μB": 1, "structure": "One Nb lies 0.19 Å outwards and 0.33 Å sideways from a site of Se, with 3 Mo at 2.61 (×2) and 2.82 Å and 4 Se at 2.87 (×2) and 3.17 (×2) Å.", "largest_moments_μB": ["Nb 0.99", "Mo 0.17", "Mo -0.16", "Mo -0.16", "Mo -0.09"], "Bader_charges_e": ["Nb +0.88"], "one_electron_levels_in_the_gap_eV": {"HSE06": ["0.14: up, filled, 67% on Mo, 24% on Se, 8% on Nb", "0.67: up, filled, 56% on Nb, 25% on Mo, 19% on Se", "1.94: up, empty, 47% on Mo, 30% on Se, 23% on Nb", "0.16: down, filled, 66% on Mo, 25% on Se, 10% on Nb"], "r²SCAN+rVV10 with spin–orbit coupling": ["0.10: filled", "0.80: filled", "1.41: empty"]}, "nearest_atoms": ["Nb 0.00 0.00 1.73", "Mo 1.83 1.06 -0.14", "Mo 0.26 -1.69 -0.23", "Mo -1.34 1.07 -0.23", "Se -1.32 -2.54 1.57", "Se -2.86 0.13 1.57", "Se 1.87 -2.56 1.53", "Se -1.28 2.90 1.53", "Se 3.45 0.16 1.58", "Se 1.86 2.91 1.58", "Se 0.28 0.16 -1.91"], "next_states_found": [{"higher_by_eV": {"HSE06": 0.02}, "net_spin_μB": 1, "structure": "One Nb lies 0.18 Å outwards from a site of Se, with 3 Mo at 2.66 Å and 6 Se at 3.13 (×2), 3.15 (×2) and 3.18 (×2) Å."}]}, {"charge": -1, "method": "HSE06", "net_spin_μB": 0, "structure": "One Nb lies 0.40 Å inwards and 0.65 Å sideways from a site of Se, with 4 Mo at 2.46 (×2), 2.80 and 3.38 Å and 3 Se at 2.71 (×2) and 2.75 Å.", "Bader_charges_e": ["Nb +0.96"], "one_electron_levels_in_the_gap_eV": {"HSE06": ["0.00: filled, 63% on Mo, 30% on Se, 7% on Nb", "0.29: filled, 55% on Mo, 34% on Se, 11% on Nb", "0.77: filled, 64% on Mo, 26% on Se, 10% on Nb", "1.80: empty, 67% on Mo, 20% on Se, 14% on Nb"], "r²SCAN+rVV10 with spin–orbit coupling": ["0.25 (×2): filled", "0.70 (×2): filled", "1.32 (×2): empty"]}, "charge_correction_eV": 0.67, "nearest_atoms": ["Nb 0.00 0.00 1.21", "Mo -0.74 -1.90 -0.18", "Mo 1.29 1.58 -0.18", "Mo -2.17 1.26 -0.04", "Se 1.01 -2.48 1.63", "Se 2.67 0.37 1.63", "Se -0.44 0.25 -1.49", "Se -2.08 3.11 1.63", "Se -3.73 0.25 1.62", "Mo 2.74 -1.57 0.01", "Se 1.12 3.28 1.60", "Se -2.28 -2.61 1.61"], "next_states_found": [{"higher_by_eV": {"HSE06": 0.1}, "net_spin_μB": 2, "structure": "One Nb lies 0.17 Å outwards from a site of Se, with 3 Mo at 2.63 (×2) and 2.65 Å and 6 Se at 3.13 (×2), 3.16 (×2) and 3.19 (×2) Å."}, {"higher_by_eV": {"HSE06": 0.22}, "net_spin_μB": 0, "structure": "One Nb lies 0.13 Å outwards and 0.05 Å sideways from a site of Se, with 3 Mo at 2.58 (×2) and 2.64 Å and 6 Se at 3.07, 3.11, 3.13, 3.19 (×2) and 3.21 Å. Its moments are opposed (a broken-symmetry state), so this isn't a true gap between multiplets."}]}], "lowest_neutral_shapes_of_the_search": [{"method": "r²SCAN+rVV10, roughly, in the small cell", "above_the_lowest_eV": 0.0, "net_spin_μB": 1, "structure": "One Nb lies 0.17 Å outwards and 0.25 Å sideways from a site of Se, with 3 Mo at 2.61 (×2) and 2.77 Å and 4 Se at 2.96 (×2) and 3.21 (×2) Å."}, {"method": "r²SCAN+rVV10, roughly, in the small cell", "above_the_lowest_eV": 1.97, "net_spin_μB": 1, "structure": "One Mo lies 0.89 Å along the normal and 1.02 Å sideways from a site of Mo, with 5 Se at 2.39, 2.46, 2.59, 2.80 and 2.86 Å, 1 Nb at 2.47 Å and 3 Mo at 2.64, 2.83 and 3.38 Å. From it, that site's other neighbours are 1 Se at 4.51 Å. One Nb lies 1.03 Å along the normal and 1.00 Å sideways from a site of Mo, with 4 Mo at 2.47, 2.73, 2.91 and 3.46 Å and 4 Se at 2.54, 2.66, 2.68 and 2.73 Å. A site of Se is empty, and around it Mo–Mo is 2.96 Å, against 3.30 Å in the perfect sheet. Those two sites are 2.53 Å apart. The sheet bends by 0.2 Å across the cell."}], "run_times": ["r²SCAN+rVV10 single point in our DFT code (48 atoms): 16 s on 4 vCPUs (AMD EPYC).", "r²SCAN+rVV10 rough relaxations of the search, up to eight in turn, in our DFT code, 22 runs (48 atoms): 29 to 3,086 s each on 4 vCPUs (AMD EPYC 9755).", "relaxations with a learned potential, and not DFT (48 atoms): 7 s on one shared H100.", "relaxations with the learned potential PET-MAD, and not DFT (48 atoms): 73 s on 16 vCPUs (Intel Xeon).", "r²SCAN+rVV10 single point in our DFT code, 6 runs (108 atoms): 37 to 186 s each on 16 vCPUs (AMD EPYC, AMD EPYC 9755, Intel Xeon 6975P-C, Intel Xeon Platinum 8488C).", "r²SCAN+rVV10 relaxation in our DFT code, 10 runs (108 atoms): 96 to 384 s each on 16 vCPUs (AMD EPYC 9755, Intel Xeon 6975P-C).", "HSE06 single point in our DFT code (108 atoms): 18 s on one H200.", "HSE06 relaxation in our DFT code, 12 runs (108 atoms): 14 to 61 s each on one H100.", "HSE06 search for a lower electronic state in our DFT code, 6 runs (108 atoms): 56 to 81 s each on one H100.", "r²SCAN+rVV10 search for a lower electronic state in our DFT code, 5 runs (108 atoms): 448 to 795 s each on 16 vCPUs (AMD EPYC 9755, Intel Xeon 6975P-C, Intel Xeon Platinum 8124M).", "screened hybrid single point in our DFT code (108 atoms): 23 s on one H200.", "screened hybrid single point with a search for a lower electronic state in our DFT code, 4 runs (108 atoms): 43 to 140 s each on one H100.", "rev-vdW-DF2 single point in our DFT code (108 atoms): 30 s on 16 vCPUs (AMD EPYC).", "rev-vdW-DF2 relaxation with a search for a lower electronic state in our DFT code, 4 runs (108 atoms): 108 to 614 s each on 16 vCPUs (AMD EPYC 9755, Intel Xeon 6975P-C, Intel Xeon Platinum 8488C).", "r²SCAN+rVV10 spin–orbit single point in our DFT code (108 atoms): 14 s on one H200.", "r²SCAN+rVV10 spin–orbit single point with a search for a lower electronic state in our DFT code, 4 runs (108 atoms): 21 to 48 s each on one H100."]}